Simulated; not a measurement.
{"formula": "Cd3V4(PO4)6", "space_group": "P-1", "property": "magnetic ground state among collinear orders", "method": {"name": "r²SCAN+U (U = 1 eV on V)", "program": "dft", "known_error": "On oxides and halides with a U in our tests, it told rightly whether a magnet has a net moment or is an antiferromagnet in 158 of 184, missed measured ordered moments by 0.3 μB on average, and gave an order to 10 of 11 that really have none. Its competing phases and elements may have used any of our builds. Put on one zero, their energies agreed within 0.13 meV per atom in nine of ten, but about one magnetic run in fifty ended in another state."}, "notes": ["The moments are spins alone, and a site's is that within a sphere whose radius is about 0.4 of its atom's shortest bond.", "A label such as V1 counts that element's sites, in the structure's order.", "In our tests on oxides, the gap in r²SCAN with a U missed measured ones by 0.5 eV on average, and was about as often too wide as too narrow."], "caution": "Some of these results are doubtful; see the notes after them.", "values": {"magnetic_order": "antiferromagnetic", "kind_of_order_is_decided_in_this_method": true, "net_moment_μB_per_formula_unit": 0.0, "site_moments_μB": {"V1": [1.5, -1.5], "V2": [1.51, -1.51]}, "list_of_orders": [{"order": "the ground state's order (spins opposed in all of the V2–V2 pairs at 3.11 Å, none of the V1–V2 pairs at 5.02 Å, all of the V2–V2 pairs at 5.04 Å and none of the V1–V2 pairs at 5.65 Å)", "energy_meV_per_magnetic_atom": -10.3}, {"order": "spins opposed in all of the V2–V2 pairs at 3.11 Å, none of the V1–V2 pairs at 5.02 Å, none of the V2–V2 pairs at 5.04 Å and none of the V1–V2 pairs at 5.65 Å", "energy_meV_per_magnetic_atom": -10.2}, {"order": "spins opposed in all of the V2–V2 pairs at 3.11 Å, none of the V1–V2 pairs at 5.02 Å, all of the V2–V2 pairs at 5.04 Å and all of the V1–V2 pairs at 5.65 Å", "energy_meV_per_magnetic_atom": -10.0}, {"order": "parallel spins", "energy_meV_per_magnetic_atom": 0}]}, "structure": {"cell": {"a": 6.486, "b": 8.69, "c": 8.867, "alpha": 90.09, "beta": 108.06, "gamma": 106.98}, "sites": [["Cd", "1a", 0, 0, 0], ["Cd", "2i", 0.2571, 0.7544, 0.2472], ["V", "2i", 0.1339, 0.8797, 0.5672], ["V", "2i", 0.3695, 0.4362, 0.1166], ["P", "2i", 0.1303, 0.6463, 0.8579], ["P", "2i", 0.2474, 0.2175, 0.7765], ["P", "2i", 0.3578, 0.1458, 0.3579], ["O", "2i", 0.0302, 0.2366, 0.6518], ["O", "2i", 0.0984, 0.4855, 0.161], ["O", "2i", 0.1369, 0.7058, 0.697], ["O", "2i", 0.1696, 0.7844, 0.9787], ["O", "2i", 0.1797, 0.094, 0.4477], ["O", "2i", 0.226, 0.2406, 0.9435], ["O", "2i", 0.2712, 0.0507, 0.7527], ["O", "2i", 0.2888, 0.016, 0.2196], ["O", "2i", 0.3219, 0.5612, 0.9177], ["O", "2i", 0.357, 0.3064, 0.2896], ["O", "2i", 0.4081, 0.8407, 0.5213], ["O", "2i", 0.4601, 0.3482, 0.7618]], "relaxed_in": "r²SCAN+U (U = 1 eV on V)", "starting_structure": "a calculated one from the Materials Project"}, "ground_state": {"method": "r²SCAN+U", "program": "dft", "energy_above_hull_meV_per_atom": 0}, "notes_on_the_results": {"notes": ["By their coarse meshes of k-points, the list's energies can be several meV off.", "The crystal's relaxation began in space group P1 with 37 atoms in the primitive cell, and ended within 0.03 Å of the higher symmetry of space group P-1.", "Spins are opposed in all of the V2–V2 pairs at 3.08 Å and in all of the V1–V1 pairs at 3.11 Å. The spins form (0 1 −1) layers 2.3 to 3.9 Å apart, two up and two down.", "This is the lowest state found from 35 collinear starts. The list's distances and energies, per V, are from rougher runs with fewer k-points, on the structure relaxed from parallel spins. With the two compared states relaxed and with the full k-points, this state lies 12.2 meV per V below parallel spins. The list leaves out further states, from −10.0 up.", "The electrons with a U may settle in several states, and this is the lowest that a search found in this cell."]}}